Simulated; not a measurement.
{"formula": "NaPt3O6", "space_group": "Cmmm", "property": "band gap", "method": {"name": "HSE06, without phonons or spin–orbit coupling", "program": "dft", "known_error": "In our tests HSE06 left no gap in two magnets that are measured to have one of about 1 eV or more."}, "notes": ["The calculation keeps the crystal's symmetry, so it could miss a gap that needs orbitals or charges to order, or atoms to pair.", "Spin–orbit coupling, which is left out, can open a gap in a partly filled 4d or 5d shell.", "The remaining notes are on the crystal's structure and ground state.", "Without a U, r²SCAN can turn an insulating oxide or halide with moments into a metal.", "r²SCAN can give a metal moments that are too large, or that the real one lacks, and can choose the wrong order."], "caution": "The crystal's structure or ground state is in some doubt; see the notes after the results.", "structure": {"cell": {"a": 7.182, "b": 10.345, "c": 3.112}, "sites": [["Na", "2a", 0, 0, 0], ["Pt", "2b", 0.5, 0, 0], ["Pt", "4f", 0.25, 0.25, 0.5], ["O", "4j", 0, 0.172, 0.5], ["O", "8p", 0.2048, 0.3708, 0]], "relaxed_in": "r²SCAN", "starting_structure": "a calculated one, made by putting other elements into a structure from the Materials Project or the Crystallography Open Database and relaxing it with the learned potential PET-OMat"}, "values": {"band_gap_eV": 0.0}, "ground_state": {"method": "r²SCAN", "program": "dft", "energy_above_hull_meV_per_atom": 0, "band_gap_eV": 0.0, "band_gap_with_spin_orbit_eV": 0.0, "magnetic_order": "ferromagnetic", "kind_of_order_is_decided_in_this_method": false}, "notes_on_the_results": {"notes": ["Neither spin has a gap at the Fermi level in HSE06.", "The remaining notes are on the crystal's structure and ground state.", "The magnetic order is undecided, since the lowest states are too close to rank with confidence.", "Spin–orbit coupling takes the ground state's density of states at the Fermi level from 0.16 to 0.21 per eV per atom."]}, "run_times": {"this_property": ["HSE06 single point with band energies (10 atoms, 150 k-points, bands at 8 k-points, spin-polarised): 42 s on 16 vCPUs (AMD EPYC).", "PBEsol+U single point (10 atoms, 45 k-points, spin-polarised): 6 s on 4 vCPUs (Intel Xeon Platinum 8488C).", "HSE06 single point (10 atoms, 150 k-points, spin-polarised): 36 s on 16 vCPUs (AMD EPYC).", "Together these used 21 vCPU-minutes."]}}